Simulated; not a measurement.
{"formula": "Ba2Ge", "space_group": "Pnma", "property": "infrared spectrum", "method": {"name": "r²SCAN, from the harmonic vibrations at Γ and the Born charges", "program": "dft", "known_error": "In our tests of r²SCAN on 200 measured infrared and Raman lines of 41 crystals, half of the frequencies were within 1.6% and nine in ten within 7%, soft ones worst, but no intensity was compared with a measurement."}, "notes": ["By symmetry, the optical modes are 6Ag + 3B1g + 6B2g + 3B3g, seen in Raman spectra alone; 5B1u + 2B2u + 5B3u, seen in infrared spectra alone; and 3Au, seen in neither.", "The lines are at their harmonic, transverse frequencies. Stability away from Γ wasn't calculated. Intensities are areas, averaged over directions and for a mole of the formula as it's written. A relative one has the largest as 100, and is null where symmetry forbids the line. Brackets give the direction of the field that is absorbed. Only the main shares of the kinetic energy are given. A line with no motion named may still stretch bonds."], "caution": "Some of these results are doubtful; see the notes after them.", "values": {"infrared_active_lines": 12, "strongest_line_cm-1": null}, "structure": {"cell": {"a": 8.485, "b": 5.443, "c": 10.143}, "sites": [["Ba", "4c", 0.0173, 0.25, 0.1716], ["Ba", "4c", 0.1466, 0.25, 0.5846], ["Ge", "4c", 0.2491, 0.25, 0.9017]], "relaxed_in": "r²SCAN", "starting_structure": "a measured one from the Crystallography Open Database"}, "ground_state": {"method": "r²SCAN", "program": "dft", "energy_above_hull_meV_per_atom": 0, "magnetic_order": "none"}, "notes_on_the_results": {"notes": ["In r²SCAN the least direct gap is only 0.19 eV, which is too small for us to rely on the response to a field. So the spectrum's numbers are only as calculated, and none but the number of lines counts as a value.", "The Born charges, as means over directions and each element's atoms, are 2.13 for Ba and −4.27 for Ge.", "The highest longitudinal wave lies at 146 cm⁻¹.", "The remaining notes are on the crystal's structure and ground state.", "In r²SCAN, a gap as narrow as this crystal's is often half the real one, or less."]}, "run_times": {"this_property": ["r²SCAN DFPT Γ-point phonons, permittivity and Born charges with their ground state (12 atoms, 90 k-points, further k-points of its own for the field's response): 3.5 min on 16 vCPUs (AMD EPYC)."]}}